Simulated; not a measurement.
{"step": "Ir(Me-amd)(CO)2* → Ir(CO)2* + Me-amd*", "covered_by": "Al*, 18 in the cell, or 11.2 a nm²", "abbreviations": {"Me-amd": "N,N'-dimethylacetamidinate, C4H9N2"}, "face": "Ir(111)", "about": "Part of a network of reactions for the thermal atomic layer deposition of Ir on itself. The slab was cut from the crystal at rev-vdW-DF2's lattice (a = 3.859 Å), and is 11.1 Å thick, with its lowest 67% of atoms held. In rev-vdW-DF2's tests of this slab with Cl, CO and an adatom, a finer k-mesh than the energies' moved an energy of adsorption by up to 0.02 eV (1.0%), a wider cell (where the site was the same) by 0.05 eV (2.3%), and more held layers by 0.06 eV (2.9%), where the percentages are of those energies' mean size.", "method": "Plane-wave PAW DFT in our DFT code. rev-vdW-DF2 made the structures and vibrations, from starts that learned potentials proposed, and r²SCAN+rVV10, optB88-vdW and RPBE are single points on those structures. optB88-vdW is close kin to rev-vdW-DF2, so their agreement shows little. RPBE has no dispersion, so it binds large fragments too weakly, to the slab and to each other. A star marks what is adsorbed. Energies are electronic, with no zero-point energy unless they say so. PET-MAD ran with D3 dispersion. The slab is Ir150, with its lowest 100 atoms held, in a cell of 1.61 nm² by 30 Å, with a dipole correction. Its k-mesh is 2×2 shifted for structures and 3×3 shifted for energies, which are extrapolated from a Gaussian smearing of 0.2 eV. Each energy had a search for lower electronic states. rev-vdW-DF2's also tested for a magnet, and the other methods have spin only where it found one. In a bond or a structure the slab's atoms are marked (s) and the layer's (l), and z is from the slab's highest atom under the layer alone. Atoms count as bonded within 1.22 times the sum of their covalent radii plus 0.1 Å, and hollows of different stacking aren't told apart. Wavenumbers are with the slab held still, so by the reduced mass the stretch of a bond to one of its atoms is too low, by up to about half where that atom is much the lighter. The layer is held still too, so the stretch of a heavy atom's bond to one of its light atoms can be several times too low. The layer serves as the surface. Its atoms stay near their places in the lowest arrangement found in which all touch the slab, and none of the slab's moves by over about 1.8 Å. Each energy is taken against that layer alone. Whatever the equation names is added to the whole layer. Whether such a layer would form, or last at a process's temperature, isn't tested here. Each reactant and product is at its lowest found, in a cell of its own with the whole layer.", "the_layer_alone_in_rev-vdW-DF2": {"copies_by_their_bonds": {"Al to 3 Ir": 18}, "contacts_of_bonding_length_between_copies": {"Al–Al": 33}}, "search": "The learned potential PET-MAD began 32 scans, and refined the lowest. DFT tried 3 of its lowest paths, and a lower one may exist. Moves between sites are taken to be faster than the step.", "known_errors": ["Against 15 barriers of small molecules on Ru, Rh, Ir and NiAl, derived from measurements (three are those of functionals that match molecular beams, one of them RPBE), the mean absolute error was 0.41 eV (46% of the mean size) in rev-vdW-DF2, 0.50 (55%) in r²SCAN+rVV10, 0.35 (39%) in optB88-vdW and 0.16 (18%) in RPBE. On average rev-vdW-DF2 put the 7 from the gas 0.56 eV (77%) too low, the 5 splittings on the surface 0.29 eV (31%) too low and the 3 recombinations 0.28 eV (22%) too high. In rev-vdW-DF2, 29 differences between them of over 0.2 eV (0.87 on average) were 58% off, and 86% had the right sign. So rev-vdW-DF2 missed our pass mark (0.2 eV and 25%, with differences under 50% off and 85% right in sign). RPBE met it. Trends between faces are barely tested. No measured case had a halogen, a precursor or a large ligand, or was on Mo or a silicide.", "In all 26 whole reactions that were checked against tabulated enthalpies (of metal halides, carbonyls and RuO₄), all four methods put the way from the gaseous precursor to the film too far uphill, by a mean 1.6 to 1.9 eV a molecule (47% to 57% of the mean size). Their spread doesn't show this error, and how it's shared among the steps is unknown.", "That check is of clean faces. Among spectators only two values were checked, water's binding among O on Ru and CO's barrier to burning among O on Rh (with 0.44 of a layer, against the measured 0.5), and the mean absolute error was 0.18 eV (20% of the mean size) in rev-vdW-DF2, 0.33 (37%) in r²SCAN+rVV10, 0.18 (21%) in optB88-vdW and 0.27 (30%) in RPBE. These are too few for a pass.", "A lower arrangement may exist. A fragment that is no step's reactant has seldom had such a start.", "Of 161 random states and tops on covered faces, a search twice as long from another seed found one lower by over 0.1 eV for 29 (18%), by 1.12 eV at most, and only a higher one for 25. It found one for 1 of the 2 that had none.", "In 14 random cases with no spin in the narrower cells, VASP's r²SCAN+rVV10 gave the saddles' heights over their two ends within 0.008 eV of this program's on average (1.0% of their mean size), and 0.04 eV at worst."], "outcome": "The top is a saddle that was converged on DFT's forces, with a negative curvature along its mode. DFT relaxations from its two sides gave the structures before and after it. Those could stop at 0.05 eV/Å, so either may be a shelf and no true minimum.", "top_above_the_reactants_eV": {"covered": {"rev-vdW-DF2": 0.12, "r²SCAN+rVV10": 0.14, "optB88-vdW": 0.11, "RPBE": 0.05, "range": "0.09 eV, 86% of their mean size (0.03 eV without RPBE)"}, "clean": {"rev-vdW-DF2": 0.31, "r²SCAN+rVV10": 0.24, "optB88-vdW": 0.33, "RPBE": 0.81}}, "top_above_the_free_molecule_eV": {"covered": {"rev-vdW-DF2": -3.95, "r²SCAN+rVV10": -4.51, "optB88-vdW": -4.06, "RPBE": -1.98, "range": "2.53 eV, 70% of their mean size (0.56 eV without RPBE)", "signs": "agree"}, "clean": {"rev-vdW-DF2": -3.08, "r²SCAN+rVV10": -3.71, "optB88-vdW": -3.03, "RPBE": -0.65}}, "rise_of_the_top_from_the_clean_face_eV": {"rev-vdW-DF2": -0.87, "r²SCAN+rVV10": -0.79, "optB88-vdW": -1.03, "RPBE": -1.33, "range": "0.54 eV, 54% of their mean size (0.24 eV without RPBE)", "signs": "agree"}, "rates": {"about": "By transition-state theory, at kT/h over the highest in free energy of the top and the two sides, with no tunnelling, diffusion or count of equivalent paths. Where two fragments meet, a constant is per site, and is to be multiplied by both coverages. The adsorbate's atoms vibrate harmonically on a rigid slab, with imaginary modes and those under 50 cm⁻¹ raised to that, which understates the entropy of what is loosely bound. They leave out the layer's own vibrations and the entropy of its arrangements. The products apart have no energy here, so no rise to them is counted.", "°C": [200, 300, 400], "forward": {"rev-vdW-DF2_zero_point_change_to_the_top_eV": -0.02, "rev-vdW-DF2_prefactor_over_the_top_at_300_°C_per_s": "1.4e+13", "log10_rate_constant_per_s": {"rev-vdW-DF2": [12.0, 12.3, 12.4], "r²SCAN+rVV10": [11.8, 12.0, 12.2], "optB88-vdW": [12.1, 12.4, 12.5], "RPBE": [12.8, 12.9, 12.9], "range": [1.0, 0.9, 0.7], "range_without_RPBE": [0.3, 0.4, 0.3]}}, "from_the_gas": {"about": "Of an ideal gas that is trapped at every collision, and then either leaves or takes this step, on 15 sites a nm².", "collisions_per_site_and_s_at_10_Pa": [4400.0, 4000.0, 3700.0], "log10_chance_per_collision": {"rev-vdW-DF2": [0.0, 0.0, 0.0], "r²SCAN+rVV10": [0.0, 0.0, 0.0], "optB88-vdW": [0.0, 0.0, 0.0], "RPBE": [0.0, 0.0, 0.0], "range": [0.0, 0.0, 0.0], "range_without_RPBE": [0.0, 0.0, 0.0]}}}, "in_rev-vdW-DF2": {"apart": {"Ir(Me-amd)(CO)2*": "Ir to 4 Al; N to 2 Al (×2)"}, "along_the_path": {"before": {"eV_against_the_top_on_the_structures_mesh": -0.11, "parting_Ir1–C7_Å": 2.35, "bonded": "Ir to 4 Al; N to 2 Al (×2)"}, "top": {"eV_against_the_top_on_the_structures_mesh": 0.0, "parting_Ir1–C7_Å": 2.69, "bonded": "Ir to 4 Al; N to 2 Al (×2)"}, "after": {"eV_against_the_top_on_the_structures_mesh": -1.11, "parting_Ir1–C7_Å": 4.27, "bonded": "Ir to 4 Al; N to 1 Al (×2)"}}, "at_the_top": {"bonds_to_the_slab_Å": {"Ir1–Al(l)": [2.59, 2.6, 2.61, 2.67], "N6–Al(l)": [1.95, 2.44], "N12–Al(l)": [1.95, 2.06]}, "own_bonds_Å": {"C2–N6": 1.48, "N6–C7": 1.42, "C7–C8": 1.51, "C7–N12": 1.45, "N12–C13": 1.48, "Ir1–C17": 1.91, "C17–O18": 1.16, "Ir1–C19": 1.9, "C19–O20": 1.16}, "bader_charge_e": -3.68, "bader_charges_e": {"Ir1": -1.56, "C2": 0.29, "N6": -1.42, "C7": 0.62, "C8": 0.04, "N12": -1.49, "C13": 0.27, "C17": 0.84, "O18": -1.13, "C19": 0.87, "O20": -1.13}, "work_function_eV": {"the_layer_alone": 4.57, "with_it": 4.23}, "wavenumbers_cm-1": "159i 48 55 59 73 82 92 117 120 156 163 187 228 248 280 312 324 339 361 371 396 424 453 455 464 467 498 514 594 716 894 985 998 1052 1073 1077 1090 1132 1184 1224 1352 1385 1398 1400 1412 1429 1431 1449 1470 1926 1954 2864 2889 2908 2947 2965 2989 3005 3050 3086", "structure_Å": "Ir1 0.00 0.00 3.73; C2 -0.14 -3.99 4.50; H3 0.39 -4.45 5.34; H4 -0.66 -4.81 3.97; H5 -0.92 -3.30 4.88; N6 0.77 -3.31 3.56; C7 1.47 -2.22 4.12; C8 1.61 -2.21 5.63; H9 0.65 -2.33 6.12; H10 2.05 -1.28 6.00; H11 2.27 -3.06 5.93; N12 2.65 -1.82 3.37; C13 3.64 -1.06 4.16; H14 4.46 -0.76 3.49; H15 4.09 -1.66 4.97; H16 3.20 -0.14 4.59; C17 0.99 1.19 4.85; O18 1.58 1.90 5.56; C19 -1.40 -0.59 4.87; O20 -2.24 -0.94 5.60; Al(l) 1.93 -0.51 1.96; Al(l) -1.87 0.50 2.01; Al(l) 0.64 1.80 1.95; Al(l) -0.52 -1.90 2.04; Al(l) 1.03 -4.42 1.97; Al(l) 3.45 -2.83 1.90"}}, "notes": ["Ir(Me-amd)(CO)2* is bound differently on the clean face (Ir to 3 Ir; C to 1 Ir (×2)), so the two faces' values are of unlike states."], "doubts": ["Some of these results are doubtful; see the notes after them."], "notes_on_the_results": {"doubts": ["Ir(Me-amd)(CO)2* moves an atom of the slab or the layer by 1.22 Å, so it doesn't simply lie on the face as that was cut.", "In rev-vdW-DF2 2 of 5 starts of Ir(Me-amd)(CO)2* didn't stay as they were. The lowest of those became Ir(CO)2* + Me-amd*, 0.00 eV below the given state, which may be short-lived.", "The top moves an atom of the slab or the layer by 1.18 Å, so it doesn't simply lie on the face as that was cut."]}, "run_times": ["a search for a fragment's layers with the learned potential PET-MAD (181 atoms): 2,520 s on 16 vCPUs (AMD EPYC).", "anneals by molecular dynamics, and relaxations with a learned potential, and not DFT (168 atoms): 87 s on one shared H100.", "relaxations with a learned potential, and not DFT (168 atoms): 2 s on one shared H100.", "rev-vdW-DF2 relaxation of a slab in our DFT code, 5 runs (168 atoms): 169 to 457 s each on 16 vCPUs (AMD EPYC, Intel Xeon).", "a run of our DFT code that needed more memory, 3 runs (168 to 188 atoms): 256 to 831 s each on 16 vCPUs (AMD EPYC, Intel Xeon).", "rev-vdW-DF2 single point on a slab in our DFT code, with a search for lower electronic states, 3 runs (168 to 188 atoms): 1,373 to 2,282 s each on 32 vCPUs (Intel Xeon).", "a search for a fragment's poses with the learned potential PET-MAD (188 atoms): 6,034 s on 16 vCPUs (Intel Xeon).", "a search for a step's saddles with the learned potential PET-MAD (188 atoms): 2,955 s on 16 vCPUs (Intel Xeon).", "rev-vdW-DF2 search for a saddle and its ends in our DFT code, with the learned potential PET-MAD choosing the steps (188 atoms): 5,661 s on 16 vCPUs (AMD EPYC).", "r²SCAN+rVV10 single point on a slab in our DFT code, with a search for lower electronic states, 2 runs (168 to 188 atoms): 1,509 to 3,346 s each on 16 vCPUs (Intel Xeon).", "optB88-vdW single point on a slab in our DFT code, with a search for lower electronic states, 2 runs (168 to 188 atoms): 177 to 210 s each on 16 vCPUs (AMD EPYC).", "RPBE single point on a slab in our DFT code, with a search for lower electronic states, 2 runs (168 to 188 atoms): 310 to 350 s each on 16 vCPUs (Intel Xeon).", "rev-vdW-DF2 single point on a slab in our DFT code, with a search for lower electronic states (168 atoms): 373 s on 16 vCPUs (Intel Xeon).", "rev-vdW-DF2 force constants of an adsorbate by finite differences in our DFT code, 4 runs (188 atoms): 1,530 to 6,088 s each on 16 vCPUs (AMD EPYC, Intel Xeon)."]}